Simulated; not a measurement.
{"step": "CH3N(CH)CCHN(CH2)CH2* → CH3N(C)CCHN(CH2)CH2* + H*", "face": "δ-Ni₂Si(100)", "about": "Part of a network of reactions for the thermal atomic layer deposition of Ni2Si on itself. The slab was cut from the crystal at rev-vdW-DF2's lattice (a = 5.016, b = 3.715, c = 7.040 Å), and is 6.9 Å thick, with its lowest 44% of atoms held and Ni outermost. In rev-vdW-DF2 it had the lowest surface energy, by only 1 to 3%, of 57 endings of 9 low-index faces that aren't polar, each in its smallest cell, at chemical potentials midway between those of the film's equilibria with its two neighbouring solids. In rev-vdW-DF2's tests of this slab with Cl, CO and an adatom, a finer k-mesh than the energies' moved an energy of adsorption by up to 0.007 eV (0.5%), a wider cell (where the site was the same) by 0.009 eV (0.7%), and more held layers by 0.07 eV (5.0%), where the percentages are of those energies' mean size. The film is taken to be this form of the crystal, though it may grow in another, or be amorphous.", "method": "Plane-wave PAW DFT in our DFT code. rev-vdW-DF2 made the structures and vibrations, from starts that learned potentials proposed, and r²SCAN+rVV10, optB88-vdW and RPBE are single points on those structures. optB88-vdW is close kin to rev-vdW-DF2, so their agreement shows little, and RPBE has no dispersion, so it binds large fragments too weakly. A star marks what is adsorbed. Each fragment is alone in its cell on a clean face, where a film that grows is crowded and rough. Energies are electronic, with no zero-point energy unless they say so. The slab is Ni48Si24, with its lowest 32 atoms held, in a cell of 1.05 nm² by 25 Å, with a dipole correction. Its k-mesh is 2×2 shifted for structures and 3×3 for energies, which are extrapolated from a Gaussian smearing of 0.2 eV. Each energy had a search for lower electronic states. rev-vdW-DF2's also tested for a magnet, and the other methods have spin only where it found one. Wavenumbers are with the slab held still, so by the reduced mass the stretch of a bond to one of its atoms is too low, by up to about half where that atom is much the lighter. Reactants and products are each at their lowest found, and apart, from runs that aren't among those timed here. Atoms count as bonded within 1.22 times the sum of their covalent radii plus 0.1 Å, and hollows of different stacking aren't told apart.", "search": "The learned potential PET-MAD began 18 scans and 40 guesses with the bonds half made, and refined the lowest, which it also tried at 24 other places. Another learned potential climbed from 32 copies of the lowest tops. DFT tried 3 of the lowest paths, and a lower one may exist. Moves between sites and conformers are taken to be faster than the step. One calculator jumped between all these structures, which is the likely cause of any warning on its trajectory's energy.", "known_errors": ["Against 15 barriers of small molecules on Ru, Rh, Ir and NiAl, derived from measurements (three are those of functionals that match molecular beams, one of them RPBE), the mean absolute error was 0.41 eV (46% of the mean size) in rev-vdW-DF2, 0.50 (55%) in r²SCAN+rVV10, 0.35 (39%) in optB88-vdW and 0.16 (18%) in RPBE. On average rev-vdW-DF2 put the 7 from the gas 0.56 eV (77%) too low, the 5 splittings on the surface 0.29 eV (31%) too low and the 3 recombinations 0.28 eV (22%) too high. In rev-vdW-DF2, 29 differences between them of over 0.2 eV (0.87 on average) were 58% off, and 86% had the right sign. So rev-vdW-DF2 missed our pass mark (0.2 eV and 25%, with differences under 50% off and 85% right in sign). RPBE met it. Trends between faces are barely tested. No measured case had a halogen, a precursor or a large ligand, or was on Mo or a silicide.", "A random 162 steps were searched again on PET-MAD alone, about three times as hard and from another seed. In rev-vdW-DF2 its top was over 0.1 eV lower (about 14% of a typical barrier) in 24, and that much higher in 11. Only 10 of the lower ones were converged saddles that lead to the products, and those were at most 0.5 eV lower.", "As a test of the program alone, VASP made r²SCAN+rVV10 single points on the same structures for 1099 steps of smaller fragments without spin. Its barriers differed from our DFT code's by a mean 0.004 eV (0.6% of their mean size), and by at most 0.03."], "outcome": "The top is a saddle that was converged on DFT's forces, with a negative curvature along its mode. DFT relaxations from its two sides gave the structures before and after it. Those could stop at 0.05 eV/Å, so either may be a shelf and no true minimum.", "top_above_the_reactants_eV": {"rev-vdW-DF2": 0.84, "r²SCAN+rVV10": 0.8, "optB88-vdW": 0.91, "RPBE": 0.99, "range": "0.19 eV, 21% of their mean size (0.11 eV without RPBE)"}, "reaction_energy_eV": {"rev-vdW-DF2": 0.49, "r²SCAN+rVV10": 0.46, "optB88-vdW": 0.56, "RPBE": 0.57, "range": "0.11 eV, 21% of their mean size (0.10 eV without RPBE)", "signs": "agree"}, "rates": {"about": "By transition-state theory, at kT/h over the highest in free energy of the top and the two sides, with no tunnelling, diffusion or count of equivalent paths. Where two fragments meet, a constant is per site, and is to be multiplied by both coverages. The adsorbate's atoms vibrate harmonically on a rigid slab, with imaginary modes and those under 50 cm⁻¹ raised to that, which understates the entropy of what is loosely bound.", "°C": [200, 300, 400], "forward": {"rev-vdW-DF2_zero_point_change_to_the_top_eV": -0.15, "rev-vdW-DF2_prefactor_over_the_top_at_300_°C_per_s": "8.4e+12", "log10_rate_constant_per_s": {"rev-vdW-DF2": [5.4, 6.8, 7.8], "r²SCAN+rVV10": [5.9, 7.2, 8.1], "optB88-vdW": [4.7, 6.2, 7.3], "RPBE": [3.9, 5.5, 6.7], "range": [2.0, 1.7, 1.4], "range_without_RPBE": [1.2, 1.0, 0.8]}}, "backward": {"rev-vdW-DF2_zero_point_change_to_the_top_eV": -0.02, "rev-vdW-DF2_prefactor_over_the_top_at_300_°C_per_s": "6.5e+12", "log10_rate_constant_per_s": {"rev-vdW-DF2": [9.2, 9.9, 10.3], "r²SCAN+rVV10": [9.3, 10.0, 10.4], "optB88-vdW": [9.2, 9.8, 10.3], "RPBE": [8.5, 9.3, 9.9], "range": [0.8, 0.7, 0.5], "range_without_RPBE": [0.1, 0.2, 0.1]}}}, "in_rev-vdW-DF2": {"apart": {"CH3N(CH)CCHN(CH2)CH2*": "C to 2 Ni (×2); C to 1 Ni (×3)", "CH3N(C)CCHN(CH2)CH2*": "C to 2 Ni and 1 Si; C to 2 Ni; C to 1 Ni (×3)", "H*": "H to 2 Ni"}, "along_the_path": {"before": {"eV_against_the_top_on_the_structures_mesh": -0.86, "parting_C1–H2_Å": 1.1, "bonded": "C to 2 Ni (×2); C to 1 Ni (×3)"}, "top": {"eV_against_the_top_on_the_structures_mesh": 0.0, "parting_C1–H2_Å": 1.64, "bonded": "C to 2 Ni and 1 Si; H to 1 Ni; C to 2 Ni; C to 1 Ni (×3)"}, "after": {"eV_against_the_top_on_the_structures_mesh": -0.33, "parting_C1–H2_Å": 2.86, "bonded": "C to 2 Ni and 1 Si; H to 1 Ni and 1 Si; C to 2 Ni; C to 1 Ni (×3)"}}, "at_the_top": {"bonds_to_the_slab_Å": {"C1–Ni(s)": [1.91, 1.96], "C1–Si(s)": [1.96], "H2–Ni(s)": [1.49], "C8–Ni(s)": [1.95, 2.03], "C9–Ni(s)": [2.18], "C12–Ni(s)": [2.04], "C15–Ni(s)": [2.0]}, "own_bonds_Å": {"C1–N3": 1.39, "N3–C4": 1.46, "N3–C8": 1.41, "C8–C9": 1.42, "C9–N11": 1.4, "N11–C12": 1.42, "N11–C15": 1.43}, "bader_charge_e": -1.18, "bader_charges_e": {"C1": -0.38, "N3": -1.06, "C4": 0.33, "C8": 0.12, "C9": 0.28, "N11": -1.08, "C12": 0.2, "C15": 0.2}, "work_function_eV": {"clean": 4.95, "with_it": 3.91}, "d_band_centre_of_the_bonded_atoms_when_clean_eV": -1.48, "largest_move_of_a_slab_atom_Å": 0.52, "wavenumbers_cm-1": "676i 88 122 162 186 201 236 277 305 320 330 354 399 408 459 499 515 521 572 623 650 683 712 843 876 917 973 1006 1073 1080 1086 1180 1196 1238 1257 1330 1378 1385 1397 1425 1426 1444 1937 2906 2932 2957 2997 3028 3043 3057 3062", "structure_Å": "C1 0.00 0.00 0.76; H2 -0.53 -1.38 1.47; N3 -0.59 0.85 1.69; C4 -0.49 0.55 3.12; H5 -1.24 -0.21 3.42; H6 -0.66 1.47 3.70; H7 0.51 0.16 3.33; C8 -1.50 1.80 1.20; C9 -2.74 1.97 1.89; H10 -3.06 1.25 2.65; N11 -3.54 3.12 1.87; C12 -3.07 4.40 1.48; H13 -1.99 4.48 1.60; H14 -3.63 5.18 2.03; C15 -4.95 2.95 1.93; H16 -5.44 3.77 2.47; H17 -5.22 1.96 2.31; Si(s) -0.57 0.47 -1.05; Ni(s) 1.62 0.06 -0.34; Ni(s) -0.06 -1.79 0.12; Ni(s) -1.11 2.66 -0.50; Ni(s) -2.88 0.96 -0.03; Ni(s) -3.65 5.10 -0.35; Ni(s) -5.51 3.24 0.04"}}, "run_times": ["a search for a fragment's poses with the learned potential PET-MAD (89 atoms): 701 s on 16 vCPUs (AMD EPYC).", "a search for a step's saddles with the learned potential PET-MAD (89 atoms): 1,585 s on 16 vCPUs (Intel Xeon).", "rev-vdW-DF2 search for a saddle and its ends in our DFT code, with the learned potential PET-MAD choosing the steps (89 atoms): 745 s on 16 vCPUs (AMD EPYC).", "rev-vdW-DF2 relaxation of a slab in our DFT code (72 atoms): 23 s on 16 vCPUs (AMD EPYC).", "rev-vdW-DF2 single point on a slab in our DFT code, with a search for lower electronic states, 3 runs (72 to 89 atoms): 17 to 251 s each on 16 vCPUs (AMD EPYC).", "r²SCAN+rVV10 single point on a slab in our DFT code, with a search for lower electronic states, 2 runs (72 to 89 atoms): 100 to 135 s each on 16 vCPUs (AMD EPYC).", "optB88-vdW single point on a slab in our DFT code, with a search for lower electronic states, 2 runs (72 to 89 atoms): 37 to 63 s each on 16 vCPUs (AMD EPYC).", "RPBE single point on a slab in our DFT code, with a search for lower electronic states, 2 runs (72 to 89 atoms): 30 to 88 s each on 16 vCPUs (AMD EPYC, Intel Xeon).", "searches for saddles and their ends with a learned potential, and not DFT (89 atoms): 22 s on one shared H100.", "rev-vdW-DF2 force constants of an adsorbate by finite differences in our DFT code, 3 runs (89 atoms): 549 to 1,242 s each on 16 vCPUs (AMD EPYC, Intel Xeon)."]}